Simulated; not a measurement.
{"formula": "C14H10Br2Cu2N4", "space_group": "P2_1/c", "property": "one free layer's structure and bands, and the energy to peel it off the crystal", "method": {"name": "r²SCAN+rVV10, with HSE06 for the gap that is marked so", "program": "dft", "known_error": "In our tests its exfoliation energies lay within the wide scatter of measurements for three crystals and 35% under the one measurement for a fourth, the gaps of 11 monolayers were on average a fifth narrower than tunnelling spectra give on a substrate (which itself narrows them), and the ionisation energies of three dichalcogenides were within 0.15 eV of the usual values on a substrate, so that with the narrow gaps their affinities came out 0.4 to 0.6 eV too large, while wide-gap BN's ionisation energy was 1.5 eV too small. Those tests were all without HSE06."}, "notes": ["Energies are for each Å² that the layer has in the crystal.", "X lies along the layer's a, and Y along its b.", "The layer's values leave out spin–orbit coupling.", "The shortest contact between the crystal's layers is H–H.", "The layer was relaxed with about 14 Å of vacuum between its images, keeping its symmetry, and wasn't tested for distortions or unstable vibrations.", "The space group and the ground state are the bulk crystal's, as are the sizes of the errors in the later notes, though their warnings about the method hold for the layer too.", "The remaining notes are on the crystal's structure and ground state.", "r²SCAN binds monovalent Cu in halides too weakly against divalent Cu and the metal, by 0.3 to 0.5 eV for each Cu atom in our tests against measurement. So it makes the real CuCl, CuBr and CuI unstable, and halides with less Cu too stable.", "r²SCAN+rVV10 puts Cu's and Ag's filled d levels too high, so such a compound's gap is typically 0.6 to 1.1 eV too narrow, and can close."], "caution": "Some of these results are doubtful; see the notes after them.", "structure": {"free_layer": {"layer_group_in_its_standard_setting": "p2_1/b11", "cell": {"a": 6.499, "b": 20.911, "gamma": 90.0}, "columns": ["element", "x", "y", "height_Å"], "atoms": [["Cu", 0.2218, 0.2588, -3.16], ["Cu", 0.7218, 0.2412, -3.16], ["Cu", 0.2782, 0.7588, 3.16], ["Cu", 0.7782, 0.7412, 3.16], ["C", 0.1112, 0.3869, -2.243], ["C", 0.6112, 0.1131, -2.243], ["C", 0.4882, 0.0671, -1.657], ["C", 0.9882, 0.4329, -1.657], ["C", 0.2307, 0.1467, -1.586], ["C", 0.7307, 0.3534, -1.586], ["C", 0.2894, 0.0844, -1.266], ["C", 0.7894, 0.4156, -1.266], ["C", 0.144, 0.9756, -0.89], ["C", 0.644, 0.5244, -0.89], ["C", 0.1438, 0.0413, -0.612], ["C", 0.6438, 0.4587, -0.612], ["C", 0.003, 0.9352, -0.291], ["C", 0.503, 0.5648, -0.291], ["C", 0.497, 0.4352, 0.291], ["C", 0.997, 0.0648, 0.291], ["C", 0.3562, 0.5413, 0.612], ["C", 0.8562, 0.9587, 0.612], ["C", 0.356, 0.4756, 0.89], ["C", 0.856, 0.0244, 0.89], ["C", 0.2106, 0.5844, 1.266], ["C", 0.7106, 0.9156, 1.266], ["C", 0.2693, 0.6466, 1.586], ["C", 0.7693, 0.8534, 1.586], ["C", 0.0118, 0.5671, 1.657], ["C", 0.5118, 0.9329, 1.657], ["C", 0.3888, 0.8869, 2.243], ["C", 0.8888, 0.6131, 2.243], ["N", 0.0491, 0.3267, -2.463], ["N", 0.5491, 0.1733, -2.463], ["N", 0.3531, 0.1892, -2.18], ["N", 0.8531, 0.3108, -2.18], ["N", 0.1469, 0.6892, 2.18], ["N", 0.6469, 0.8108, 2.18], ["N", 0.4509, 0.8267, 2.463], ["N", 0.9509, 0.6733, 2.463], ["H", 0.2673, 0.3965, -2.569], ["H", 0.7673, 0.1035, -2.569], ["H", 0.2519, 0.9565, -1.613], ["H", 0.7519, 0.5435, -1.613], ["H", 0.049, 0.4804, -1.482], ["H", 0.549, 0.0196, -1.482], ["H", 0.0753, 0.1635, -1.418], ["H", 0.5753, 0.3365, -1.418], ["H", 0.0031, 0.8849, -0.551], ["H", 0.5031, 0.6151, -0.551], ["H", 0.4969, 0.3849, 0.551], ["H", 0.9969, 0.1151, 0.551], ["H", 0.4247, 0.6635, 1.418], ["H", 0.9247, 0.8365, 1.418], ["H", 0.451, 0.9804, 1.482], ["H", 0.951, 0.5196, 1.482], ["H", 0.2481, 0.4565, 1.613], ["H", 0.7481, 0.0435, 1.613], ["H", 0.2327, 0.8965, 2.569], ["H", 0.7327, 0.6035, 2.569], ["Br", 0.4916, 0.3109, -4.447], ["Br", 0.9916, 0.1891, -4.447], ["Br", 0.0084, 0.8109, 4.447], ["Br", 0.5084, 0.6891, 4.447]], "relaxed_in": "r²SCAN+rVV10"}, "bulk_crystal": {"cell": {"a": 7.016, "b": 17.847, "c": 6.548, "beta": 117.28}, "sites": [["Cu", "4e", 0.1579, 0.2337, 0.052], ["C", "4e", 0.0613, 0.5968, 0.6789], ["C", "4e", 0.1309, 0.6447, 0.0898], ["C", "4e", 0.1833, 0.5516, 0.8646], ["C", "4e", 0.2275, 0.577, 0.0834], ["C", "4e", 0.3666, 0.5379, 0.2961], ["C", "4e", 0.3892, 0.0401, 0.7979], ["C", "4e", 0.48, 0.5777, 0.5017], ["N", "4e", -0.022, 0.6627, 0.6962], ["N", "4e", 0.0087, 0.6851, 0.9054], ["H", "4e", 0.0272, 0.5816, 0.505], ["H", "4e", 0.1488, 0.6683, 0.2503], ["H", "4e", 0.2503, 0.4998, 0.8392], ["H", "4e", 0.302, 0.0723, 0.6421], ["H", "4e", 0.473, 0.6384, 0.5051], ["Br", "4e", 0.3941, 0.1902, 0.4345]], "relaxed_in": "r²SCAN+rVV10", "starting_structure": "a measured one from the Crystallography Open Database"}}, "values": {"exfoliation_energy_meV_per_Å2": null, "layer_band_gap_eV": null, "layer_spacing_in_the_crystal_Å": 6.24, "shortest_contact_between_layers_Å": 2.64}, "ground_state": {"method": "r²SCAN+rVV10", "program": "dft", "energy_above_hull_meV_per_atom": 285, "magnetic_order": "none"}, "notes_on_the_results": {"notes": ["The state of the free layer is in doubt, since its cell was still changing at our limit on its steps. So the relaxed layer's figures are unreliable, and none is given as a value. Its structure is given as its runs left it.", "The layer changes its shape when it's freed, with atoms moving by up to 1.1 Å.", "The layer's gap comes out indirect, with its valence top at Γ and its conduction bottom at a point 0.7 of the way from Γ to X, but by under 0.1 eV, too little for the method to settle.", "In HSE06, by the DFT code, at the same positions and without spin–orbit coupling, the layer's gap is 1.26 eV, direct or nearly so. The crystal's gap in HSE06 is 1.72 eV."]}, "run_times": {"this_property": ["r²SCAN+rVV10 single point, 5 runs (64 atoms): from 23 s (60 k-points) to 37 s (10 k-points, cell with vacuum) on 16 vCPUs, summing to 2.7 min.", "r²SCAN+rVV10 relaxation in a fixed cell, 11 runs (64 atoms, 10 k-points, cell with vacuum): from 75 s (10 steps) to 3.3 min (19 steps) on 16 vCPUs (AMD EPYC), summing to 22 min.", "r²SCAN+rVV10 single point with band energies, 2 runs (64 atoms, 10 k-points, cell with vacuum): 69 s (bands at 27 k-points) and 1.9 min (bands at 52 k-points) on 16 vCPUs (AMD EPYC).", "HSE06 single point with band energies, 2 runs (64 atoms, bands at 3 k-points): 1.8 min (3 k-points, cell with vacuum) and 2.5 min (12 k-points) on 32 vCPUs.", "Together these used 9.7 vCPU-hours."]}}